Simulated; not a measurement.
{"series": "The ions of ZrClBrₙ, in the gas", "what_changes": "the number of Br ligands, n", "about": "These values are gathered from the members' own records, and the series may have further members that aren't given here. A pair of members is compared in the methods that have both. The methods disagree on it if two put it in opposite orders, each by more than any stated margin, and it's otherwise too close to tell if one is within that margin. Signs are counted likewise. A percentage is null where the mean size is within the margin. Agreement between methods doesn't show that they're right.", "quantities": [{"quantity": "the vertical ionisation energy, in eV", "methods_and_checks": ["Single points in PySCF, in a triple-zeta basis with diffuse functions (quadruple zeta for CCSD(T)), on ωB97X-D3(BJ) structures, with a shared spin–orbit shift and, unless the value is vertical, zero-point energy. A member may never have been made. The check that follows covers only the members that are marked as within it. On 24 measured vertical ionisation energies of transition metals' compounds (d⁰ and d¹⁰ halides and oxides, metallocenes and two carbonyls), ωB97M-V is off by a mean of 0.22 eV (2.3%), which passes the limit of 5% that was set beforehand, as do its trends."], "members": [{"member": "ZrCl", "note": "It's within the check. The doublet of ZrCl lies too close to its quartet to be sure of its spin.", "ωB97M-V": 6.63, "PBE0-D3(BJ)": 6.76, "r²SCAN-D4": 6.79, "B2GP-PLYP-D3(BJ)": 6.58, "CCSD(T)": 6.61}, {"member": "ZrClBr", "note": "It's within the check. The lowest state of ZrClBr⁺ at the neutral's structure differs from the neutral's by more than one electron's orbital, so a spectrum's first strong band may be another's.", "ωB97M-V": 7.41, "PBE0-D3(BJ)": 7.5, "r²SCAN-D4": 7.54, "B2GP-PLYP-D3(BJ)": 7.47, "CCSD(T)": 7.55}, {"member": "ZrClBr2", "note": "It's within the check.", "ωB97M-V": 7.98, "PBE0-D3(BJ)": 7.9, "r²SCAN-D4": 7.85, "B2GP-PLYP-D3(BJ)": 7.85, "CCSD(T)": 7.92}, {"member": "ZrClBr3", "note": "It's within the check.", "ωB97M-V": 10.91, "PBE0-D3(BJ)": 10.49, "r²SCAN-D4": 10.31, "B2GP-PLYP-D3(BJ)": 10.73, "CCSD(T)": 10.9}], "agreement": {"margin": 0.05, "all methods": {"on_each_member's_sign": {"agree": 4, "disagree": 0}, "on_each_pair's_order": {"agree": 6, "disagree": 0}}, "PBE0-D3(BJ) against ωB97M-V": {"on_each_member's_sign": {"agree": 4, "disagree": 0}, "on_each_pair's_order": {"agree": 6, "disagree": 0}, "mean_difference": -0.07, "mean_absolute_difference_as_percent_of_the_mean_size": 2.2, "mean_absolute_difference_in_changes_between_members_as_percent_of_their_mean_size": 13.6}, "r²SCAN-D4 against ωB97M-V": {"on_each_member's_sign": {"agree": 4, "disagree": 0}, "on_each_pair's_order": {"agree": 6, "disagree": 0}, "mean_difference": -0.11, "mean_absolute_difference_as_percent_of_the_mean_size": 3.1, "mean_absolute_difference_in_changes_between_members_as_percent_of_their_mean_size": 18.9}, "B2GP-PLYP-D3(BJ) against ωB97M-V": {"on_each_member's_sign": {"agree": 4, "disagree": 0}, "on_each_pair's_order": {"agree": 6, "disagree": 0}, "mean_difference": -0.075, "mean_absolute_difference_as_percent_of_the_mean_size": 1.3, "mean_absolute_difference_in_changes_between_members_as_percent_of_their_mean_size": 6.0}, "CCSD(T) against ωB97M-V": {"on_each_member's_sign": {"agree": 4, "disagree": 0}, "on_each_pair's_order": {"agree": 6, "disagree": 0}, "mean_difference": 0.0125, "mean_absolute_difference_as_percent_of_the_mean_size": 0.7, "mean_absolute_difference_in_changes_between_members_as_percent_of_their_mean_size": 4.5}}}, {"quantity": "the adiabatic ionisation energy, in eV", "methods_and_checks": ["Single points in PySCF, in a triple-zeta basis with diffuse functions (quadruple zeta for CCSD(T)), on ωB97X-D3(BJ) structures, with a shared spin–orbit shift and, unless the value is vertical, zero-point energy. A member may never have been made. Each ion has the lowest form that any start reached. Other isomers weren't searched for, and may lie lower. The check that follows covers only the members that are marked as within it. On 23 measured adiabatic ionisation energies of transition metals' compounds (small oxides, carbonyls, Cp compounds and three monofluorides), ωB97M-V is off by a mean of 0.22 eV (2.9%), which passes the limit of 5% that was set beforehand, as do its trends."], "members": [{"member": "ZrCl", "note": "The doublet of ZrCl lies too close to its quartet to be sure of its spin.", "ωB97M-V": 6.52, "PBE0-D3(BJ)": 6.62, "r²SCAN-D4": 6.67, "B2GP-PLYP-D3(BJ)": 6.46, "CCSD(T)": 6.48}, {"member": "ZrClBr", "ωB97M-V": 7.17, "PBE0-D3(BJ)": 7.17, "r²SCAN-D4": 7.15, "B2GP-PLYP-D3(BJ)": 7.17, "CCSD(T)": 7.22}, {"member": "ZrClBr2", "ωB97M-V": 7.79, "PBE0-D3(BJ)": 7.68, "r²SCAN-D4": 7.65, "B2GP-PLYP-D3(BJ)": 7.67, "CCSD(T)": 7.76}, {"member": "ZrClBr3", "ωB97M-V": 10.41, "PBE0-D3(BJ)": 10.26, "r²SCAN-D4": 10.26, "B2GP-PLYP-D3(BJ)": 10.41, "CCSD(T)": 10.5}], "agreement": {"margin": 0.05, "all methods": {"on_each_member's_sign": {"agree": 4, "disagree": 0}, "on_each_pair's_order": {"agree": 6, "disagree": 0}}, "PBE0-D3(BJ) against ωB97M-V": {"on_each_member's_sign": {"agree": 4, "disagree": 0}, "on_each_pair's_order": {"agree": 6, "disagree": 0}, "mean_difference": -0.04, "mean_absolute_difference_as_percent_of_the_mean_size": 1.1, "mean_absolute_difference_in_changes_between_members_as_percent_of_their_mean_size": 7.0}, "r²SCAN-D4 against ωB97M-V": {"on_each_member's_sign": {"agree": 4, "disagree": 0}, "on_each_pair's_order": {"agree": 6, "disagree": 0}, "mean_difference": -0.04, "mean_absolute_difference_as_percent_of_the_mean_size": 1.4, "mean_absolute_difference_in_changes_between_members_as_percent_of_their_mean_size": 8.3}, "B2GP-PLYP-D3(BJ) against ωB97M-V": {"on_each_member's_sign": {"agree": 4, "disagree": 0}, "on_each_pair's_order": {"agree": 6, "disagree": 0}, "mean_difference": -0.045, "mean_absolute_difference_as_percent_of_the_mean_size": 0.6, "mean_absolute_difference_in_changes_between_members_as_percent_of_their_mean_size": 3.4}, "CCSD(T) against ωB97M-V": {"on_each_member's_sign": {"agree": 4, "disagree": 0}, "on_each_pair's_order": {"agree": 6, "disagree": 0}, "mean_difference": 0.0175, "mean_absolute_difference_as_percent_of_the_mean_size": 0.7, "mean_absolute_difference_in_changes_between_members_as_percent_of_their_mean_size": 3.8}}}, {"quantity": "the adiabatic electron affinity, in eV", "methods_and_checks": ["Single points in PySCF, in a triple-zeta basis with diffuse functions (quadruple zeta for CCSD(T)), on ωB97X-D3(BJ) structures, with a shared spin–orbit shift and, unless the value is vertical, zero-point energy. A member may never have been made. Each ion has the lowest form that any start reached. Other isomers weren't searched for, and may lie lower. The check that follows covers only the members that are marked as within it. On 36 measured adiabatic electron affinities of transition metals' compounds (mostly oxides and carbonyls, with only two halides), ωB97M-V is off by a mean of 0.20 eV (9.8%), which passes the limit of 12% that was set beforehand, as do its trends."], "members": [{"member": "ZrCl", "note": "The doublet of ZrCl lies too close to its quartet to be sure of its spin. In the reference determinant of B2GP-PLYP-D3(BJ), ZrCl⁻ is a mixture of spins (⟨S²⟩ is 2.22, against 2.00 for a pure triplet), which makes B2GP-PLYP-D3(BJ) less sure.", "ωB97M-V": 1.13, "PBE0-D3(BJ)": 0.95, "r²SCAN-D4": 0.9, "B2GP-PLYP-D3(BJ)": 1.08, "CCSD(T)": 1.3}, {"member": "ZrClBr", "note": "The methods disagree on the spin of ZrClBr⁻: the quartet is lower in PBE0-D3(BJ), by up to 0.02 eV. The relaxed ZrClBr⁻ is taken as the doublet in every method.", "ωB97M-V": 1.6, "PBE0-D3(BJ)": 1.31, "r²SCAN-D4": 1.37, "B2GP-PLYP-D3(BJ)": 1.5, "CCSD(T)": 1.62}, {"member": "ZrClBr2", "note": "The singlet of ZrClBr2⁻ lies too close to its triplet to be sure of its spin.", "ωB97M-V": 1.5, "PBE0-D3(BJ)": 1.48, "r²SCAN-D4": 1.44, "B2GP-PLYP-D3(BJ)": 1.38, "CCSD(T)": 1.43}, {"member": "ZrClBr3", "ωB97M-V": 1.88, "PBE0-D3(BJ)": 1.73, "r²SCAN-D4": 1.65, "B2GP-PLYP-D3(BJ)": 1.64, "CCSD(T)": 1.73}], "agreement": {"margin": 0.05, "all methods": {"on_each_member's_sign": {"agree": 4, "disagree": 0}, "on_each_pair's_order": {"agree": 5, "disagree": 1}}, "PBE0-D3(BJ) against ωB97M-V": {"on_each_member's_sign": {"agree": 4, "disagree": 0}, "on_each_pair's_order": {"agree": 5, "disagree": 1}, "mean_difference": -0.16, "mean_absolute_difference_as_percent_of_the_mean_size": 10.5, "mean_absolute_difference_in_changes_between_members_as_percent_of_their_mean_size": 35.7}, "r²SCAN-D4 against ωB97M-V": {"on_each_member's_sign": {"agree": 4, "disagree": 0}, "on_each_pair's_order": {"agree": 5, "disagree": 1}, "mean_difference": -0.187, "mean_absolute_difference_as_percent_of_the_mean_size": 12.3, "mean_absolute_difference_in_changes_between_members_as_percent_of_their_mean_size": 21.7}, "B2GP-PLYP-D3(BJ) against ωB97M-V": {"on_each_member's_sign": {"agree": 4, "disagree": 0}, "on_each_pair's_order": {"agree": 6, "disagree": 0}, "mean_difference": -0.128, "mean_absolute_difference_as_percent_of_the_mean_size": 8.3, "mean_absolute_difference_in_changes_between_members_as_percent_of_their_mean_size": 25.1}, "CCSD(T) against ωB97M-V": {"on_each_member's_sign": {"agree": 4, "disagree": 0}, "on_each_pair's_order": {"agree": 6, "disagree": 0}, "mean_difference": -0.0075, "mean_absolute_difference_as_percent_of_the_mean_size": 6.7, "mean_absolute_difference_in_changes_between_members_as_percent_of_their_mean_size": 44.7}}}, {"quantity": "the peak of the total cross section for ionisation by electrons, in Å²", "methods_and_checks": ["The binary-encounter-Bethe (BEB) model, on PySCF's Hartree–Fock orbitals with its threshold moved to DFT's ionisation energy, or on G₀W₀'s levels from ωB97X-D3(BJ). Both have core potentials beyond Ne. On 1 measured peak cross section of a transition metal's compound, BEB on Hartree–Fock's levels is off by 0.30 Å² (2.0%), but that is too few to judge."], "members": [{"member": "ZrCl", "note": "The doublet of ZrCl lies too close to its quartet to be sure of its spin.", "BEB on Hartree–Fock's levels": 10.3, "BEB on G₀W₀'s levels": 10.7}, {"member": "ZrClBr", "BEB on Hartree–Fock's levels": 12.0, "BEB on G₀W₀'s levels": 13.4}, {"member": "ZrClBr2", "BEB on Hartree–Fock's levels": 14.8, "BEB on G₀W₀'s levels": 16.5}, {"member": "ZrClBr3", "BEB on Hartree–Fock's levels": 17.6, "BEB on G₀W₀'s levels": 20.0}], "agreement": {"BEB on G₀W₀'s levels against BEB on Hartree–Fock's levels": {"on_each_member's_sign": {"agree": 4, "disagree": 0}, "on_each_pair's_order": {"agree": 6, "disagree": 0}, "mean_difference": 1.47, "mean_absolute_difference_as_percent_of_the_mean_size": 10.8, "mean_absolute_difference_in_changes_between_members_as_percent_of_their_mean_size": 25.5}}}, {"quantity": "the mean static electronic polarisability, in Å³", "methods_and_checks": ["ωB97M-V without its VV10 term, in PySCF, with all electrons in x2c-TZVPPall and diffuse functions. The polarisability is the electronic part alone, from the dipole in small static fields. The check that follows covers only the members that are marked as within it. On 16 measured polarisabilities (of hydrides, halides, three metallocenes and OsO4), ωB97M-V is off by a mean of 0.31 Å³ (3.6%), which passes the limit of 6% that was set beforehand, as do its trends."], "members": [{"member": "ZrCl", "note": "The doublet of ZrCl lies too close to its quartet to be sure of its spin.", "ωB97M-V": 17.8}, {"member": "ZrClBr", "ωB97M-V": 14.8}, {"member": "ZrClBr2", "ωB97M-V": 15.0}, {"member": "ZrClBr3", "ωB97M-V": 17.8}]}]}